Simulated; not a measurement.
{"formula": "LuCrO2", "space_group": "P2/c", "property": "electric field gradients and quadrupole couplings", "method": {"name": "r²SCAN+U (U = 1 eV on Cr)", "program": "dft", "known_error": "In our tests on 74 crystals, none a known magnet or with a U, 83 quadrupole couplings lay typically 10% from the measured ones, but small ones can be far off, and in four salts with nearly degenerate d orbitals Fe's Mössbauer splittings were mostly 1.6 to 3 times too large."}, "notes": ["The gradients are for atoms at rest. Vzz is the tensor's principal value of largest size. A coupling is the size of eQVzz/h, for the isotope's tabulated quadrupole moment Q (Stone, IAEA, INDC(NDS)-0833, 2021).", "Spin–orbit coupling is left out, which can move the gradients at and beside Lu. In our tests it moved some heavy elements' by next to nothing, and Bi's in Bi₂Se₃ by over half.", "The gradients are those of the magnetic state, whose order, uneven filling of the orbitals or slight distortion can give a site a gradient or an asymmetry that the structure's symmetry forbids. Where it makes a site's atoms differ, the largest is given. An NQR line leaves out the hyperfine field of that order, which would split it.", "The remaining notes are on the crystal's structure and ground state.", "A non-collinear magnetic order, of which none was calculated, may be lower.", "In our tests on oxides, the gap in r²SCAN with a U missed measured ones by 0.5 eV on average, and was about as often too wide as too narrow.", "r²SCAN+U can choose the wrong magnetic order, or give one to a crystal that really has none."], "caution": "The crystal's structure or ground state is in some doubt; see the notes after the results.", "structure": {"cell": {"a": 6.365, "b": 3.387, "c": 5.868, "beta": 107.86}, "sites": [["Lu", "2e", 0, 0.2493, 0.25], ["Cr", "2f", 0.5, 0.719, 0.25], ["O", "4g", 0.1755, 0.2514, 0.6417]], "relaxed_in": "r²SCAN+U (U = 1 eV on Cr)", "starting_structure": "a calculated one from the Alexandria database"}, "values": {"sites": {"Lu": {"Vzz_1e21_V_per_m2": 20.9, "asymmetry": 0.0, "isotope": "175Lu", "quadrupole_coupling_size_MHz": 1765, "highest_NQR_line_MHz": 378}, "Cr": {"Vzz_1e21_V_per_m2": -10.8, "asymmetry": 0.02, "isotope": "53Cr", "quadrupole_coupling_size_MHz": 39.2, "highest_NQR_line_MHz": 19.6}, "O": {"Vzz_1e21_V_per_m2": 1.58, "asymmetry": 0.03, "Vzz_axis": "towards a neighbouring Cr", "isotope": "17O", "quadrupole_coupling_size_MHz": 0.979, "highest_NQR_line_MHz": 0.294}}}, "ground_state": {"method": "r²SCAN+U", "program": "dft", "energy_above_hull_meV_per_atom": 236, "magnetic_order": "antiferromagnetic"}, "notes_on_the_results": {"notes": ["Among the atoms of O, Vzz lies along 2 different directions.", "By Löwdin's projections, O's p orbital along the axis of Vzz holds 1.65 electrons, and the two across it 1.70 each on average. These counts move charge from anions to cations, so they compare only between sites with like neighbours, and to about 0.03 electron. In our tests an imbalance of under 0.2 electron followed the gradient poorly.", "The remaining notes are on the crystal's structure and ground state.", "The crystal's relaxation began in space group R-3m with 4 atoms in the primitive cell, and didn't keep that symmetry.", "The lowest calculated mixture of competing phases rests on the fitted energy of Cr, with which that metal's compounds are usually off by 0.1 eV for each of its atoms, and seldom by over 0.3. Alloys and other metal-rich compounds of Cr are left out in r²SCAN+U, and one of them might lower the mixture.", "The electrons with a U may settle in several states, and this is the lowest that a search found in this cell."]}, "run_times": {"this_property": ["r²SCAN+U single point with electric field gradients (16 atoms, 160 k-points, spin-polarised): 51 s on 16 vCPUs (Intel Xeon).", "r²SCAN+U single point (16 atoms, 160 k-points, spin-polarised): 72 s on 16 vCPUs (Intel Xeon).", "Together these used 33 vCPU-minutes."]}}